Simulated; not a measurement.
{"formula": "La4AgO7", "space_group": "C2/m", "property": "relaxed structure and formation energy", "method": {"name": "r²SCAN", "program": "dft", "known_error": "On oxides and halides in our tests, it missed measured formation enthalpies by 0.07 eV per atom and volumes by 1% on average. Its competing phases and elements may have used any of our builds. Put on one zero, their energies agreed within 0.13 meV per atom in nine of ten, but about one magnetic run in fifty ended in another state."}, "notes": ["A learned potential took the relaxation's first steps, and DFT finished it. No distortion of lower symmetry was looked for, except any that an order of spins or orbitals brings, so the crystal may be unstable against one.", "The hull is built from a list of measured and predicted phases of these elements, in the same method. Most of those were relaxed by a learned potential and then loosely by DFT, which in a few left the potential's cell as it was.", "In our tests the cohesive energies of 22 transition metals missed by 0.4 eV per atom on average, and a compound carries its elements' errors in proportion.", "The states at the Fermi level are averaged over about 0.1 eV.", "A label such as La1 counts that element's sites, in the structure's order.", "The formation energy is relative to fcc Ag, double hcp La and O₂ molecules.", "Our list of phases has no other structure of this formula, so none was compared."], "caution": "Some of these results are doubtful; see the notes after them.", "values": {"formation_energy_eV_per_atom": -3.117, "energy_above_hull_meV_per_atom": 12, "cohesive_energy_eV_per_atom": 6.32, "band_gap_eV": 0.0, "states_at_fermi_level_per_eV_per_atom": 0.05, "unenhanced_sommerfeld_coefficient_mJ_per_K2_per_mol_of_atoms": 0.12, "density_g_per_cm3": 6.8, "volume_Å3_per_atom": 15.78, "magnetic_order": "none", "dimensions_of_bonding": 3, "is_polar": false, "nearest_neighbours_Å": {"Ag–O": 2.09, "La–O": 2.32}, "neighbours": {"Ag": "4 O (2 at 2.09 and 2 at 2.11 Å) and 4 La at 3.30 Å [AgO₄ square]", "La1": "7 O at 2.32 to 2.83 Å and 2 Ag at 3.30 Å [1 more O at 3.49 Å]", "La2": "8 O (5 at 2.42 to 2.50 and 3 at 2.84 to 2.98 Å) [LaO₈ cube]", "O1": "2 Ag at 2.09 Å (180° apart) and 4 La (2 at 2.55 and 2 at 2.98 Å)", "O2": "1 Ag at 2.11 Å and 5 La (1 at 2.43, 2 at 2.83 and 2 at 2.84 Å)", "O3 and O4": "4 La at 2.32 to 2.50 Å"}, "shortest_distances_of_other_pairs_Å": {"La–La": 3.65}, "lowest_mixture_of_other_formulas": [{"formula": "La2AgO4", "space_group": "I4/mmm", "share_of_atoms": 0.583, "formation_energy_eV_per_atom": -2.733, "structure_is_by_analogy": true}, {"formula": "La2O3", "space_group": "P-3m1", "share_of_atoms": 0.417, "formation_energy_eV_per_atom": -3.683, "structure_is_from": "the Materials Project"}], "energy_above_that_mixture_meV_per_atom": 12}, "structure": {"cell": {"a": 13.363, "b": 4.17, "c": 9.383, "beta": 133.6}, "sites": [["Ag", "2a", 0, 0, 0], ["La", "4i", 0.2498, 0, 0.8403], ["La", "4i", 0.4159, 0, 0.6118], ["O", "2b", 0, 0.5, 0], ["O", "4i", 0.09, 0, 0.8838], ["O", "4i", 0.2027, 0, 0.5522], ["O", "4i", 0.3647, 0, 0.3058]], "relaxed_in": "r²SCAN", "before_relaxation": {"source": "a calculated one, made by putting other elements into a structure from the Materials Project or the Crystallography Open Database and relaxing it with the learned potential PET-OMat", "space_group": "C2/m", "cell": {"a": 13.345, "b": 4.185, "c": 9.465, "beta": 133.48}, "sites": [["Ag", "2a", 0, 0, 0], ["La", "4i", 0.2492, 0, 0.8388], ["La", "4i", 0.4146, 0, 0.6083], ["O", "2b", 0, 0.5, 0], ["O", "4i", 0.0918, 0, 0.8849], ["O", "4i", 0.2027, 0, 0.5524], ["O", "4i", 0.3651, 0, 0.3084]]}}, "notes_on_the_results": {"notes": ["Through its 4 O, Ag shares edges with 8 La, and corners with 2 Ag (Ag–O–Ag 180°) and 2 La. Through its 7 O, La1 shares a face with 1 La, edges with 2 Ag and 9 La, and corners with 1 Ag and 3 La. Through its 8 O, La2 shares a face with 1 La, edges with 2 Ag and 10 La, and corners with 3 La.", "The relaxed crystal is itself among the listed phases, one from Alexandria.", "No lower state came from starting with parallel or opposed spins.", "Its Fermi level lies about 0.8 eV below a gap of about 1.5 eV, with 1 hole between them for every 12 atoms.", "By the formula's charges, there are holes on its Ag or its anions, which r²SCAN may spread too far. So the real crystal may have moments or a gap, as most other salts with such holes do in our calculations."]}, "run_times": {"relaxation_and_ground_state": ["r²SCAN single point, 7 runs (12 atoms): from 6 s (120 k-points, light settings) to 20 s (144 k-points, light settings) on 4 vCPUs, summing to 89 s.", "r²SCAN single point, 5 runs: from 7 s (24 atoms, 60 k-points, spin-polarised, light settings) to 12 s (12 atoms, 540 k-points) on 16 vCPUs (AMD EPYC), summing to 46 s.", "r²SCAN relaxation (12 atoms, 192 k-points, 6 steps): 25 s on 4 vCPUs (Intel Xeon 6975P-C).", "r²SCAN single point with band energies (12 atoms, 288 k-points, bands at 309 k-points): 27 s on 16 vCPUs (AMD EPYC).", "Together these used 27 vCPU-minutes."]}}